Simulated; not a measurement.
{"formula": "NdP3O9", "space_group": "C222_1", "property": "surface energy and band edges", "of": {"face": "(0 0 1)", "terminations": ["half a plane of O, with O at 0.60 Å and PO3 at 1.52 Å beneath it as cut", "half a plane of O, with O at 0.60 Å and PO3 at 1.52 Å beneath it as cut"]}, "method": {"name": "r²SCAN on a slab, with HSE06 for the band edges that are marked so", "program": "our DFT code", "known_error": "In our tests on ten faces, ionisation energies were on average 0.4 eV off in HSE06 and 0.8 in r²SCAN, and up to 1.1 and 1.7 too low (MgO), and seven faces' affinities 0.3 and 0.4 eV off on average, and up to 0.9 and 1.2; the surface energy is untested."}, "notes": ["The cut parts groups that share a corner in the crystal, and leaves the bridging O on only one of them. Such a face may bond again in a way that wasn't found, and lie much lower.", "The band edges are the crystal's own, and leave out the face's states in the gap, which either side may hold.", "The cut leaves half of one plane on each side, and a face that ends in a whole plane can have very different values.", "The cut breaks 4.2 Nd–O (2.46 Å) and 2.1 P–O (1.60 Å) bonds per nm², for the two new faces together.", "The slab's two sides end in the same planes, but their atoms may lie differently, so its energy and stress are their means, and any pair of numbers has one for each.", "The band edges leave out the 4f levels of Nd, which may really lie in the gap and set the ionisation energy or the affinity.", "The slab is bare and stoichiometric. A learned potential (PET-OMat) chose its cut and starting positions, from which r²SCAN relaxed it, with its middle held. A reconstruction may have been missed.", "The remaining notes are on the crystal's structure and ground state.", "Nd is calculated as trivalent, with its 4f electrons held in the core, so their moment and levels are left out. Its PAW file is pslibrary's, regenerated with an added f projector that was set by agreement with VASP.", "The gap in r²SCAN is usually too narrow, but the 4f levels that are left out, above all Pr's and Tb's, can really lie inside a wide gap, and make the real one narrower still."], "caution": "Some of these results are doubtful; see the notes after them.", "structure": {"cell": {"a": 8.556, "b": 11.214, "c": 7.319}, "sites": [["Nd", "4a", 0.1235, 0, 0], ["P", "4a", 0.7485, 0, 0], ["P", "8c", 0.01, 0.3254, 0.4535], ["O", "4b", 0, 0.3763, 0.25], ["O", "8c", 0.0202, 0.1957, 0.0404], ["O", "8c", 0.1384, 0.3911, 0.9564], ["O", "8c", 0.1531, 0.02, 0.6677], ["O", "8c", 0.1546, 0.3732, 0.5374]], "relaxed_in": "r²SCAN", "starting_structure": "a measured one from the Crystallography Open Database", "slab": {"atoms": 156, "thickness_A": 22.0, "surface_cell": {"a": 7.05, "b": 14.0, "gamma": 103.7}}}, "values": {"mean_surface_energy_J_per_m2": 0.86, "ionisation_energy_eV": [7.69, 7.87], "electron_affinity_eV": [1.38, 1.56], "ionisation_energy_hse06_eV": [8.55, 8.73], "electron_affinity_hse06_eV": [1.06, 1.23], "filled_surface_states_above_valence_top_eV": 1.13, "empty_surface_states_below_conduction_bottom_eV": 2.61, "mean_tensile_surface_stress_averaged_over_directions_N_per_m": 0.8, "outer_atoms_move_out_from_slab_middle_A": [{"O": -0.51}, {"O": -0.51}]}, "ground_state": {"method": "r²SCAN", "program": "our DFT code", "energy_above_hull_meV_per_atom": 0, "magnetic_order_without_4f_moments": "none"}, "notes_on_the_results": {"notes": ["Relaxing moves O atoms by up to 1.8 Å, so the values are of a face that has rearranged, and may no longer end as it was cut.", "The face's states suggest that broken P–O bonds are left dangling, and a face that rebonds can have a far lower energy and other band edges.", "The gap is wider than any in our tests, so the band edges may be off by more than in those.", "Another cut of this face, which the learned potential puts about as low or lower, wasn't calculated to the end or failed a check.", "The remaining notes are on the crystal's structure and ground state.", "Learned potentials relaxed some other structures of this formula and put them higher, and DFT didn't calculate them, so one may still be lower."]}, "run_times": {"this_property": ["The learned potential PET-OMat, first guess at the structure, which DFT may not use (26 atoms): 15 s on 4 vCPUs (Intel Xeon).", "The learned potential PET-OMat, screening and relaxations of candidate slabs, 4 runs: from 4.6 min (at most 128 atoms, 1 face) to 13 min (at most 128 atoms, 12 faces) on 16 vCPUs (Intel Xeon), summing to 28 min.", "Our DFT code, r²SCAN relaxation in a fixed cell, 7 runs (cell with vacuum): from 25 s (52 atoms, 9 k-points, 6 steps) to 8.8 min (156 atoms, 6 k-points, 17 steps) on 16 vCPUs, summing to 17 min.", "Our DFT code, r²SCAN single point, 13 runs: from 10 s (52 atoms, 24 k-points) to 8.3 min (156 atoms, 32 k-points, cell with vacuum) on 16 vCPUs, summing to 17 min.", "Our DFT code, r²SCAN single point, 5 runs: from 16 s (26 atoms, 36 k-points) to 39 s (52 atoms, 4 k-points, cell with vacuum) on 4 vCPUs (AMD EPYC), summing to 2.2 min.", "Our DFT code, r²SCAN single point with band energies, 3 runs (cell with vacuum): from 41 s (78 atoms, 9 k-points, bands at 16 k-points) to 4.0 min (156 atoms, 6 k-points, bands at 17 k-points) on 16 vCPUs (AMD EPYC), summing to 5.5 min.", "Our DFT code, r²SCAN single point with band energies (26 atoms, 3×3×3 k-mesh, bands at 1 k-point): 21 s on 4 vCPUs (Intel Xeon).", "Our DFT code, HSE06 single point with band energies (26 atoms, 3×3×3 k-mesh, bands at 3 k-points): 1.7 min on 16 vCPUs (AMD EPYC).", "Our DFT code, HSE06 single point, 3 runs (cell with vacuum): from 9.2 min (52 atoms, 4 k-points) to 40 min (104 atoms, 2 k-points) on 16 vCPUs (AMD EPYC), summing to 59 min.", "Together these used 35 vCPU-hours.", "These runs were for 4 cuts of its faces together."]}}